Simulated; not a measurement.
{"formula": "Y2RuCu", "space_group": "P4/mmm", "property": "orbital make-up of the electronic states", "method": {"name": "r²SCAN, with Löwdin's projections of the states", "program": "our DFT code", "known_error": "In our tests on 61 crystals, our DFT code and VASP agreed within 0.05 eV on a centre and 1 point on a share nine times in ten, but another choice of orbitals often changes a share by 10 to 60% of itself, and typically moves a centre by 0.1 eV, or by 0.3 for an early metal's d and 0.7 for a metal's p."}, "notes": ["Our DFT code projects the states on free atoms' orbitals, made orthogonal by Löwdin's method, and our own script averages over energy, so counts and shares are approximate.", "A shell's centre is the mean energy of the middle 80% of its filled states, over all its element's atoms, and its marks are the means around their 10% and 90% points. Its count includes its share of the bonds, so a formally empty shell has one too.", "Energies are from the Fermi level, and states are counted down to −12 eV, or −17 for Y 4d. A shell may have gaps between its marks, so its centre is a mean and needn't be a level. Weight in a distant band can pull a mark far out, and the centre too.", "Densities of states are of both spins, and are converged to about 5%, except beside narrow peaks and in dips. Those at the Fermi level are averaged over about 0.1 eV, so beside a steep edge they take in its tail.", "The rest of the states lies in shells that aren't named, such as most elements' outer s, or in no orbital, as between the atoms. Most metals' empty p shells aren't projected on, so their neighbours' counts and shares take in part of that weight.", "The d shell of Y is wide enough to take in part of the neighbours' states, so its weight in the filled states and at the Fermi level can be too high."], "structure": {"cell": {"a": 3.416, "c": 6.95}, "sites": [["Y", "2g", 0, 0, 0.2394], ["Ru", "1c", 0.5, 0.5, 0], ["Cu", "1d", 0.5, 0.5, 0.5]], "relaxed_in": "r²SCAN", "starting_structure": "a calculated one from the Open Quantum Materials Database"}, "values": {"filled_shells": {"Y 4d": {"electrons_per_atom": 2.1, "centre_eV": -2.11, "lower_mark_eV": -3.7, "upper_mark_eV": -0.5}, "Ru 4d": {"electrons_per_atom": 7.5, "centre_eV": -1.87, "lower_mark_eV": -3.0, "upper_mark_eV": -1.0}, "Cu 3d": {"electrons_per_atom": 9.7, "centre_eV": -3.16, "lower_mark_eV": -3.5, "upper_mark_eV": -2.6}}, "states_at_the_fermi_level_per_eV_per_atom": 0.67, "mean_states_per_eV_per_atom_in_ranges_from_the_fermi_level": {"−1.5 to 0 eV": 0.77, "−0.3 to 0 eV": 0.56, "0 to 0.3 eV": 0.65, "0 to 1.5 eV": 0.65}, "shares_at_the_fermi_level_percent": {"Y 4d": 50, "Ru 4d": 20, "Cu 3d": 4, "the rest": 27}, "states_at_the_fermi_level_per_eV_per_atom_of_its_element": {"Y 4d": 0.67, "Ru 4d": 0.52, "Cu 3d": 0.1}}, "ground_state": {"method": "r²SCAN", "program": "our DFT code", "energy_above_hull_meV_per_atom": 0, "magnetic_order": "none"}, "notes_on_the_results": {"notes": ["Within 1.5 eV of the Fermi level the density of states, per eV and atom and averaged over about 0.1 eV, is highest (1.76) at the lower end of that range. Within 1.5 eV of the Fermi level it is lowest (0.24) at −0.45 eV.", "The remaining notes are on the crystal's structure and ground state.", "An estimate puts this formula's other structure higher. It rests on a stored DFT result in VASP's r²SCAN, shifted by a fit to the scale of our DFT code's r²SCAN. Only the shift depends on a structure that a learned potential relaxed."]}, "run_times": {"this_property": ["Our DFT code, r²SCAN single point with density of states (4 atoms, 500 k-points, 3,610-point k-mesh for the density of states): 23 s on 4 vCPUs (AMD EPYC)."]}}